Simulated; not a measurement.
{"formula": "SrMg2S3", "space_group": "P-3m1", "property": "point defect", "of": {"defect": "Mg vacancy"}, "method": {"name": "r²SCAN supercell at one k-point, searched from several starting structures in PBEsol, corrected for its size, and set against HSE06's band edges", "program": "VASP 6.6.1, with our DFT code for the band edges and the permittivity, and pydefect 0.10.1 for the correction", "known_error": "This sort of defect wasn't checked systematically, but donors' levels deeper than 0.1 eV were 0.4 eV from measured ones on average, and anion vacancies' 0.6 eV, and localised holes were up to 0.8 eV too deep; formation energies were 0.5 eV off for Schottky and Frenkel pairs, nearly all in halides, and a like calculation of neutral oxygen vacancies was 0.8 eV off."}, "notes": ["Charges from +4 to −2 were calculated, in a supercell of 54 atoms whose images lie 11.6 Å apart. There, at one mean-value k-point, away from Γ, VASP relaxed 47 defect structures with PBEsol, and then, with r²SCAN, the best at each charge that the defect held. A relaxation stops, often at its first step in the second functional, once it is predicted to gain under 4 meV more in the first or 8 meV in the second, and that gain is counted. One that runs out of steps may have up to 50 meV left. The size correction (after Kumagai and Oba) uses a static permittivity of 13.7 to 15.2 by axis.", "The remaining notes are on the crystal's structure and ground state.", "The gap in r²SCAN is typically 20 to 30% too narrow, by our tests."], "caution": "Some of these results are doubtful; see the notes after them.", "values": {"host_band_gap_eV": 3.54, "stable_charges": [4, 2, -1, -2], "further_charges_may_be_stable": true, "transition_levels": [{"charges": "+4/+2", "above_valence_band_eV": 0.19, "below_conduction_band_eV": 3.34}, {"charges": "+2/-1", "above_valence_band_eV": 0.84, "below_conduction_band_eV": 2.7}, {"charges": "-1/-2", "above_valence_band_eV": 0.95, "below_conduction_band_eV": 2.58, "kind": "hole localised at the defect"}], "formation_energy_with_fermi_level_at_valence_band_top_eV": {"+4": 0.2, "+3": 0.4, "+2": 0.58, "+1": 1.8, "0": 2.41, "-1": 3.1, "-2": 4.05}, "formation_energy_with_fermi_level_in_mid_gap_eV": 0.52, "growth_for_these_energies": {"favours_the_defect": "most", "chemical_potentials_from_elements_at_0_K_eV": {"Mg": -3.35}, "in_equilibrium_with": ["the phases into which the crystal would decompose, in its place", "elemental S", "solid MgS from the Materials Project"]}, "opposite_growth": {"chemical_potentials_from_elements_at_0_K_eV": {"Mg": 0.0}, "in_equilibrium_with": ["the phases into which the crystal would decompose, in its place", "elemental Mg"], "adds_to_formation_energy_eV": 3.35}, "unpaired_electrons": {"+4": 0, "+2": 0, "-1": 1, "-2": 0}, "capture_of_a_carrier": {"charge_before": 2, "captures": "electron", "zero_phonon_line_eV": 2.31, "relaxation_energy_eV": 1.53, "mean_phonon_energy_meV": 26, "huang_rhys_factor": 59.8, "classical_barrier_to_nonradiative_capture_eV": 0.1, "emission_peak_if_radiative_eV": 0.79, "emission_width_at_300_K_eV": 0.69}}, "structure": {"cell": {"a": 3.875, "c": 9.542}, "sites": [["Sr", "1a", 0, 0, 0], ["Mg", "2d", "1/3", "2/3", 0.3461], ["S", "1b", 0, 0, 0.5], ["S", "2d", "1/3", "2/3", 0.8029]], "relaxed_in": "r²SCAN", "starting_structure": "a calculated one from the Open Quantum Materials Database"}, "ground_state": {"method": "r²SCAN", "program": "our DFT code", "energy_above_hull_meV_per_atom": 76, "magnetic_order": "none"}, "notes_on_the_results": {"notes": ["Aligned by the mean electrostatic potential, HSE06's valence-band top lies 0.43 eV below r²SCAN's, and its conduction-band bottom 0.12 eV above r²SCAN's, whose gap is 2.99 eV with the supercell's settings. Unless it is said below, a deep level stays put while those edges move, so its depth changes by that edge's shift.", "The level (+4/+2) takes more than one electron at once, but there the charge +3 lies 0.00 eV higher, so near that a negative U isn't shown. The level (+2/−1) takes more than one electron at once (negative U), and there the charge +1 lies 0.38 eV higher and 0 lies 0.15 eV higher. At the level (−1/−2) the hole is localised on a single S (one with 5 Mg neighbours). Its energy is taken from the orbital that it empties, in the distorted cell with that orbital filled, since r²SCAN would spread it out, and moves with the valence-band top from r²SCAN to HSE06.", "At a charge of −2, its 6 nearest S (at first 2.65 to 2.68 Å away) move about 0.15 Å outwards. At a charge of +2, one S atom nearby moves 2.3 Å, into the empty site, and then has 2 S at 2.10 Å. At a charge of +4, one S atom nearby moves 3.1 Å, into the empty site, and then has 3 S at 2.10 Å. At a charge of −1 the defect has the localised hole. 70% of its orbital is on one S. The S's 5 bonds to Mg, of 2.51 to 2.64 Å, lengthen by between 0.07 and 0.41 Å. The S moves 0.25 Å relative to those neighbours.", "At a charge of 0 it or the atoms near it can rearrange, but the best such structure that was found misses being stable by 0.15 eV where it comes nearest: one S atom nearby moves 1.2 Å towards the site, and then has 1 S at 2.12 Å and 1 Mg at 2.47 Å.", "These energies put the crystal 76 meV per atom above its competing phases of other formulas, so it is taken as level with them, which narrows the chemical potentials' range or fixes them.", "At a charge of +2 the defect can capture an electron from the conduction-band bottom, which frees 2.31 eV. The atoms then move, by 5.0 amu^½ Å in mass-weighted distance, and give 1.53 eV to phonons, so the emission peaks at 0.79 eV. Of that relaxation, 0.27 eV is the correction for the cell's size, mostly for the ions' polarisation beyond it. The motion and its forces are only those within the cell. By the forces that set off that motion, the phonons' mean energy is 26 meV, and so the Huang–Rhys factor is 60. That makes the band 0.46 eV wide at half its height in the cold, and 0.69 eV at 300 K. The two states' parabolas cross 0.10 eV up, which is the classical barrier to capture without light. Any error in HSE06's gap passes into these energies. This capture is at the level (+2/+1), 1.22 eV above the valence-band top and 2.31 eV below the conduction-band bottom. That isn't among the levels above, since the state at a charge of +1 misses being stable by 0.38 eV where it comes nearest. In that state, with one unpaired electron and 81% of the atoms' spin on two S, one S atom nearby moves 2.1 Å towards the site, and then has 1 S at 2.04 Å. Stiff modes rule the phonons' mean energy, so the Huang–Rhys factor is a lower bound. In our tests in GaN, this method's emission peaks were 0.15 to 0.9 eV too low.", "At a charge of 0 or above, the vacancy's holes can bond the anions around it in many ways. So further starting structures brought those anions together, or moved one towards the empty site. The most promising new structures, if any, were also relaxed in r²SCAN, and count where it finds them clearly lower. A still lower one isn't ruled out. That near the valence-band top, and at so high a charge, (+4/+2) may not lie in the gap at all, given the error of the correction for the cell's size.", "With the Fermi level at the conduction-band bottom, Sr on Mg's site and a distant vacancy of Sr together cost 0.7 eV less, so there this vacancy may turn into such a pair.", "With the Fermi level less than 1.51 eV below the conduction-band bottom its energy is below zero, so it would form until it had pushed the Fermi level back. No growth is in equilibrium with so unstable a crystal. Its own atoms' chemical potentials are on average 0.08 eV higher than those that are used, and one element's may be many times that, which would shift the formation energies, but not the levels.", "The size correction reaches 1.5 eV, so the energy at a charge of +4 is less sure. The level (+4/+2) lies inside r²SCAN's own valence band, and would leave the gap if it moved with that edge to HSE06's. At a charge of +4 it has in effect become S on Mg's site beside a vacancy of S. No barrier to that change was calculated, so a plain vacancy may persist, with other levels. Only the nearest neighbours are listed, so longer bonds may be left out. HSE06 often makes so wide a gap too narrow, by a few tenths of an eV or, in the widest, by over 2 eV, so levels may lie further from one edge or both than is given, and one just inside the true gap may be missed. The edges' error also passes into the formation energies of charged states, and of those with a shallow or localised carrier."]}, "run_times": {"this_property": ["Our DFT code, r²SCAN single point (6 atoms, 72 k-points): 7 s on 4 vCPUs (Intel Xeon).", "Our DFT code, HSE06 single point with band energies (6 atoms, 50 k-points, bands at 2 k-points): 9 s on 16 vCPUs (AMD EPYC).", "Our DFT code, r²SCAN single point with band energies (6 atoms, 144 k-points, bands at 4 k-points): 8 s on 4 vCPUs (Intel Xeon).", "Our DFT code, r²SCAN DFPT Γ-point phonons, permittivity and Born charges with their ground state (6 atoms, 72 k-points, further k-points of its own for the field's response): 21 s on 4 vCPUs (Intel Xeon).", "pydefect, finite-size charge corrections, 53 runs: 2 to 4 s each on 4 vCPUs, summing to 2.3 min.", "Its runs, timed or not, include those on the perfect crystal, and any on an element, but not those behind its hull of competing phases."]}}